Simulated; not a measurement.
{"formula": "GdYBr3", "space_group": "C2/m", "property": "refractive index and optical absorption", "method": {"name": "r²SCAN+rVV10 by independent particles, moved to HSE06's gap, without excitons, local fields, phonons or spin–orbit coupling", "program": "dft", "known_error": "We have no test on magnets, and in our tests on 54 other crystals with direct gaps over 1.2 eV, it missed the refractive index measured below the gap by 3% on average."}, "notes": ["In a magnet one shift for all transitions is crude, and those within an ion's own shell, which colour many such crystals, are missing. r²SCAN+rVV10 misplaces the f levels of Gd, so the transitions from or to them are unreliable.", "The remaining notes are on the crystal's structure and ground state.", "r²SCAN+rVV10 can choose the wrong magnetic order, or give one to a crystal that really has none."], "caution": "The crystal's structure or ground state is in some doubt; see the notes after the results.", "structure": {"cell": {"a": 16.265, "b": 3.918, "c": 10.724, "beta": 118.9}, "sites": [["Gd", "4i", 0.1355, 0, 0.289], ["Y", "4i", 0.4182, 0, 0.0483], ["Br", "4i", 0.0487, 0, 0.7333], ["Br", "4i", 0.2264, 0, 0.1171], ["Br", "4i", 0.3425, 0, 0.4875]], "relaxed_in": "r²SCAN+rVV10", "starting_structure": "a guess, made by putting other elements into another crystal's structure, and relaxing or resizing it with learned potentials"}, "values": {"refractive_index_at_long_wavelengths": 2.7, "electronic_permittivity": 7.3, "refractive_index_at_589_nm": 2.6, "refractive_index_at_589_nm_by_polarisation": {"at 8° from a": 2.05, "nearly perpendicular to the ab plane": 2.87, "along b": 2.81}, "birefringence_at_long_wavelengths": 0.211, "birefringence_at_589_nm": 0.817, "abbe_number": null, "onset_of_direct_absorption_at_1_per_μm_eV": 1.11, "onset_above_band_gap_eV": 0.16, "onset_of_direct_absorption_at_10_per_μm_eV": 1.49, "direct_absorption_at_589_nm_per_μm": 28, "efficiency_of_an_ideal_solar_cell_0.5_μm_thick_by_direct_absorption_percent": 25.9}, "ground_state": {"method": "r²SCAN+rVV10", "program": "dft", "energy_above_hull_meV_per_atom": 25, "magnetic_order": "antiferromagnetic"}, "notes_on_the_results": {"notes": ["Every transition is moved up by 0.46 eV, which makes the least direct gap 1.05 eV, as in HSE06. The band gap in HSE06 is 0.95 eV, and without phonons nothing is absorbed between the two.", "The transition across r²SCAN+rVV10's least direct gap is forbidden or nearly so: its Kane energy 2|p|²/m is under 0.01 eV. No transition at that point up to 3.0 eV higher has a mean Kane energy of 1 eV.", "Some polarisation reaches 1 per μm at 1.09 eV, and at 1.38 eV all of them do, a spread of 0.29 eV. The first polarisation lies along b and the last at 46° from c, 90° apart.", "Up to 8 eV, the mean ε₂, smoothed by 0.1 eV, has peaks of 6.7 at 1.6 eV, 5.8 at 2.1 eV, 5.8 at 2.4 eV and 4.6 at 6.4 eV.", "Light of 589 nm lies above the direct gap, so the index there is the real part of a complex one, which we haven't tested and which can change fast with the wavelength. The mean index doesn't rise from 656 nm to 486, where it is 2.67 and 1.95, so it has no Abbe number.", "Sunlight (AM1.5G) offers 50.8 mA/cm² above the band gap of 0.95 eV, of which a film 500 nm thick on a mirror, with no reflection at its front, absorbs 42.5 by direct transitions. With only the radiative loss of a perfect absorber with that gap, a film's efficiency would be 25.9%.", "The onsets share the error of HSE06's gap. In our tests on 27 semiconductors to which it gave under 1 eV, HSE06 missed the measured gap by 0.2 eV on average.", "The remaining notes are on the crystal's structure and ground state.", "The crystal's relaxation moved far from the starting structure.", "The crystal's strongest bonds, judged by their lengths, formed layers before its relaxation, and now form a three-dimensional network.", "At its size, the gap in r²SCAN+rVV10 is typically 20 to 40% too narrow, by our tests, and can be under half the real one."]}, "run_times": {"this_property": ["HSE06 single point with band energies, 2 runs (20 atoms, 18 k-points, bands at 10 k-points, spin-polarised): 61 to 71 s each on 32 vCPUs.", "PBEsol+U single point, 2 runs (20 atoms, 6 k-points, spin-polarised): 13 to 17 s each on 4 vCPUs (AMD EPYC).", "PBEsol+U search for the lowest filling of the orbitals (20 atoms, 6 k-points, spin-polarised, light settings): 62 s on 4 vCPUs (AMD EPYC).", "r²SCAN+rVV10 single point with independent-particle optics (20 atoms, 72 k-points, 273 bands, k·p interpolation between the k-points, spin-polarised): 2.4 min on 16 vCPUs (AMD EPYC).", "r²SCAN+rVV10 single point with independent-particle optics (20 atoms, 72 k-points, 1 k-point for the optics, 100 empty bands, spin-polarised): 54 s on 16 vCPUs (AMD EPYC).", "Together these used 2.2 vCPU-hours."]}}